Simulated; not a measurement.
{"formula": "PtS2", "space_group": "R-3m", "property": "point defect", "of": {"defect": "interstitial Pt"}, "method": {"name": "r²SCAN+rVV10 supercell at one k-point, searched from several starting structures in PBEsol, corrected for its size, and set against HSE06's band edges", "program": "VASP 6.6.1, with our DFT code for the band edges and the permittivity, and pydefect 0.10.1 for the correction"}, "notes": ["Charges from +4 to −2 were calculated, in a supercell of 48 atoms whose images lie 9.8 Å apart. There, at one mean-value k-point, away from Γ, VASP relaxed 23 defect structures with PBEsol, and then, with r²SCAN+rVV10, the best at each charge that the defect held. A relaxation stops, often at its first step in the second functional, once it is predicted to gain under 4 meV more in the first or 8 meV in the second, and that gain is counted. One that runs out of steps may have up to 50 meV left. The size correction (after Kumagai and Oba) uses a static permittivity of 6.2 to 15.1 by axis.", "The remaining notes are on the crystal's structure and ground state.", "The gap in r²SCAN+rVV10 is typically 20 to 30% too narrow, by our tests."], "caution": "Some of these results are doubtful; see the notes after them.", "structure": {"cell": {"a": 3.529, "c": 16.569}, "sites": [["Pt", "3a", 0, 0, 0], ["S", "6c", 0, 0, 0.2583]], "relaxed_in": "r²SCAN+rVV10", "starting_structure": "a calculated one from the Open Quantum Materials Database"}, "values": {"host_band_gap_eV": 1.76, "stable_charges": null, "transition_levels": [{"charges": "+1/0", "above_valence_band_eV": null, "below_conduction_band_eV": null}, {"charges": "0/-1", "above_valence_band_eV": null, "below_conduction_band_eV": null}, {"charges": "-1/-2", "above_valence_band_eV": 1.69, "below_conduction_band_eV": 0.07}], "formation_energy_with_fermi_level_at_valence_band_top_eV": {"+1": null, "0": null, "-1": 2.98, "-2": 4.67}, "formation_energy_with_fermi_level_in_mid_gap_eV": null, "growth_for_these_energies": {"favours_the_defect": "most", "chemical_potentials_from_elements_at_0_K_eV": {"Pt": -0.77}, "in_equilibrium_with": ["solid PtS from the Materials Project"]}, "opposite_growth": {"chemical_potentials_from_elements_at_0_K_eV": {"Pt": -1.3}, "in_equilibrium_with": ["elemental S"], "adds_to_formation_energy_eV": 0.54}, "unpaired_electrons": {"+1": 1, "0": 0, "-1": 1, "-2": 0}}, "ground_state": {"method": "r²SCAN+rVV10", "program": "our DFT code", "energy_above_hull_meV_per_atom": 9, "magnetic_order": "none"}, "notes_on_the_results": {"notes": ["Aligned by the mean electrostatic potential, HSE06's valence-band top lies 0.34 eV below r²SCAN+rVV10's, and its conduction-band bottom 0.27 eV above r²SCAN+rVV10's, whose gap is 1.14 eV with the supercell's settings. These values leave out spin–orbit coupling, which widens the ground state's gap by 0.02 eV. Unless it is said below, a deep level stays put while those edges move, so its depth changes by that edge's shift.", "At a charge of +1, with one unpaired electron and 46% of the atoms' spin on three Pt, it has 6 S at 2.47 Å. At a charge of 0, it has 6 S at 2.44 Å. At a charge of −1, with one unpaired electron and 56% of the atoms' spin on three Pt, it has 6 S at 2.40 Å. At a charge of −2, it has 6 S at 2.36 to 2.39 Å.", "At a charge of +2 it or the atoms near it can rearrange, but the best such structure that was found seems to miss being stable by 0.23 eV (which isn't settled) where it comes nearest: it has 4 S at 2.21 to 2.35 Å, and one Pt atom has moved 2.0 Å away from it.", "From its element at 0 K, whatever else that would form, it costs 0.77 eV less.", "The following capture's numbers are only for information, and aren't settled, since the energy of one of its two charges isn't. At a charge of −1 the defect can capture a hole from the valence-band top, which frees 1.17 eV. The atoms then move, by 1.8 amu^½ Å in mass-weighted distance, and give 0.13 eV to phonons, so the emission peaks at 1.04 eV. By the forces that set off that motion, the phonons' mean energy is 36 meV. That makes the band 0.16 eV wide at half its height in the cold, and 0.21 eV at 300 K. The classical barrier to capture and the Huang–Rhys factor are too sensitive to the small forces that were left on the initial structure to be given. Any error in HSE06's gap passes into these energies. Stiff modes rule the phonons' mean energy, so a Huang–Rhys factor made from it would be a lower bound. This isn't the light of a transition within Pt's own d or f shells, which wasn't calculated. In our tests in GaN, this method's emission peaks were 0.15 to 0.9 eV too low.", "Where Pt has a partly filled d or f shell, its levels are less sure, since r²SCAN misplaces such a shell. That near the conduction-band bottom, and at so high a charge, (−1/−2) may not lie in the gap at all, given the error of the correction for the cell's size.", "This method gives each carrier all of its band edge's move from r²SCAN to HSE06, or none of it, though a carrier may really take a part. Carriers that several atoms near the defect share are given none, which may leave the calculated state too low at a charge of +3, +2, +1 and 0. Carriers in a wide orbital are given all of it, which raises the calculated state by 0.3 eV at a charge of +3, and may be too much. So the energy at a charge of +3, +2, +1 or 0 turns on that, and isn't settled. That leaves the list of stable charges, the formation energy in mid-gap and the levels (+1/0) and (0/−1) unsettled.", "These numbers aren't settled, and are only for information. The charges that came out stable are +1, 0, −1 and −2. Counted from the valence-band top, the runs put the level (+1/0) at 0.41 eV and the level (0/−1) at 1.17 eV. In mid-gap the formation energy came out at 1.81 eV.", "The level (−1/−2) lies inside r²SCAN's own conduction band, and would leave the gap if it moved with that edge to HSE06's. Each charge's spin was chosen at a k-point that splits degenerate levels, and in PBEsol unless another came close there, so a higher one may be the true one. Only the nearest neighbours are listed, so longer bonds may be left out.", "At one or more charges, the potentials at the distant atoms, on which the correction for the supercell's size is aligned, disagree among themselves. So that correction is unusually uncertain there, and the values that it's likeliest to spoil aren't given.", "The remaining notes are on the crystal's structure and ground state.", "The crystal lies 9 meV per atom above another structure of this formula, a measured one (COD 1541044) in space group P-3m1."], "on_the_method": {"known_error": "This sort of defect wasn't checked systematically, but donors' levels deeper than 0.1 eV were 0.4 eV from measured ones on average, and anion vacancies' 0.6 eV; formation energies were 0.5 eV off for Schottky and Frenkel pairs, nearly all in halides, and a like calculation of neutral oxygen vacancies was 0.8 eV off."}}, "run_times": {"this_property": ["Our DFT code, r²SCAN single point, 2 runs (3 atoms): 4 s (196 k-points) and 9 s (784 k-points) on 4 vCPUs.", "Our DFT code, r²SCAN single point with band energies, 2 runs (3 atoms, 196 k-points): 4 s (bands at 31 k-points) and 5 s (bands at 100 k-points) on 4 vCPUs (Intel Xeon).", "Our DFT code, HSE06 single point with band energies, 2 runs (3 atoms, 256 k-points): 11 s (bands at 1 k-point) and 16 s (bands at 4 k-points) on 16 vCPUs.", "Our DFT code, r²SCAN single point with band energies (3 atoms, 320 k-points, bands at 4 k-points): 4 s on 4 vCPUs (AMD EPYC).", "Our DFT code, r²SCAN DFPT Γ-point phonons, permittivity and Born charges with their ground state (3 atoms, 392 k-points, further k-points of its own for the field's response): 26 s on 4 vCPUs (Intel Xeon).", "pydefect, finite-size charge corrections, 25 runs: 2 to 3 s each on 4 vCPUs, summing to 53 s.", "Its runs, timed or not, include those on the perfect crystal, and any on an element, but not those behind its hull of competing phases."]}}